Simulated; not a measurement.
{"formula": "Mg3Rh4Ge", "space_group": "I4/mmm", "property": "plasma frequency and Fermi velocity", "method": {"name": "r²SCAN", "program": "The DFT code and BoltzTraP2 26.3.1", "known_error": "In our tests on 28 metals, its plasma frequencies missed the measured ones by 13% in the median and were mostly too high, most of all in the magnets Fe and FeSn, at 1.7 and 2.6 times the measured."}, "notes": ["BoltzTraP2 interpolated the bands from 180 irreducible k-points. The sums over the Fermi surface are at 300 K, without spin–orbit coupling. The plasma frequency is Drude's, unscreened. All electrons are taken to have one mean free path λ, which isn't calculated. Correlations that make electrons heavier are left out."], "values": {"plasma_frequency_eV": 5.75, "rms_fermi_velocity_1e5_m_per_s": 7.57, "resistivity_times_mean_free_path_1e-16_ohm_m2": 11.9, "lowest_plasma_frequency_eV": 5.35, "highest_plasma_frequency_eV": 5.93, "resistivity_times_mean_free_path_along_best_axis_1e-16_ohm_m2": 11.0, "resistivity_times_mean_free_path_along_worst_axis_1e-16_ohm_m2": 14.5}, "structure": {"cell": {"a": 4.307, "c": 12.282}, "sites": [["Mg", "2a", 0, 0, 0], ["Mg", "4e", 0, 0, 0.2483], ["Rh", "8g", 0, 0.5, 0.1192], ["Ge", "2b", 0, 0, 0.5]], "relaxed_in": "r²SCAN", "starting_structure": "a calculated one from the Alexandria database"}, "ground_state": {"method": "r²SCAN", "program": "dft", "energy_above_hull_meV_per_atom": 0, "magnetic_order": "none"}, "notes_on_the_results": {"notes": ["The plasma frequency is 5.93 eV in the ab plane and 5.35 along c, with a root mean square of 5.75. On their own k-mesh, these sums have 0.31 states per eV and atom at the Fermi level.", "The resistivity times λ is 11.0 × 10⁻¹⁶ Ω m² in the ab plane and 14.5 along c, with a harmonic mean of 11.9."]}, "run_times": {"this_property": ["r²SCAN single point with band energies, 2 runs (8 atoms, 400 k-points): 16 s (bands at 180 k-points) and 20 s (bands at 87 k-points) on 4 vCPUs (Intel Xeon).", "r²SCAN single point with band energies (8 atoms, 400 k-points, bands at 320 k-points): 8 s on 16 vCPUs (AMD EPYC).", "BoltzTraP2, band interpolation and Boltzmann transport, 2 runs (8 atoms, 6 bands): 12 s (87 irreducible k-points) and 12 s (180 irreducible k-points) on 4 vCPUs (Intel Xeon).", "Together these used 6.1 vCPU-minutes."]}}